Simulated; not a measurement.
{"formula": "Cu2Ga2TeSe3", "space_group": "C2", "property": "surface energy and band edges", "of": {"face": "(1 1 -1)", "terminations": ["CuGaTeSe, with Cu at 1.92 Å beneath it as cut", "GaSe2, with Cu at 0.13 Å beneath it as cut"]}, "method": {"name": "r²SCAN on a slab, with HSE06 for the band edges that are marked so", "program": "dft", "known_error": "In our tests on ten faces, ionisation energies were on average 0.4 eV off in HSE06 and 0.8 in r²SCAN, and up to 1.1 and 1.7 too low (MgO), and seven faces' affinities 0.3 and 0.4 eV off on average, and up to 0.9 and 1.2; the surface energy is untested."}, "notes": ["The cut breaks 4.4 Ga–Se (2.44 to 2.46 Å), 2.2 Cu–Se (2.43 Å) and 2.2 Cu–Te (2.55 Å) bonds per nm², for the two new faces together.", "The slab's two sides differ, so its energy and stress are their means, and any pair of numbers is in the order of the terminations.", "The slab is bare and stoichiometric. A learned potential (PET-OMat) chose its cut and starting positions, from which r²SCAN relaxed it, with its middle held. A reconstruction may have been missed.", "The values leave out spin–orbit coupling.", "The remaining notes are on the crystal's structure and ground state.", "r²SCAN puts Cu's and Ag's filled d levels too high, so such a compound's gap is typically 0.6 to 1.1 eV too narrow, and can close."], "structure": {"cell": {"a": 12.648, "b": 5.708, "c": 5.725, "beta": 116.41}, "sites": [["Cu", "4c", 0.1316, 0, 0.8688], ["Ga", "4c", 0.1282, 0.5232, 0.388], ["Te", "2a", 0, 0.2506, 0], ["Se", "2b", 0, 0.7701, 0.5], ["Se", "4c", 0.2498, 0.2641, 0.7513]], "relaxed_in": "r²SCAN", "starting_structure": "a calculated one from the Open Quantum Materials Database", "slab": {"atoms": 40, "thickness_A": 20.2, "surface_cell": {"a": 6.94, "b": 6.98, "gamma": 109.0}}}, "values": {"mean_surface_energy_J_per_m2": 0.39, "ionisation_energy_eV": [4.9, 5.05], "electron_affinity_eV": [4.34, 4.48], "ionisation_energy_hse06_eV": [5.42, 5.57], "electron_affinity_hse06_eV": [4.13, 4.27], "mean_tensile_surface_stress_averaged_over_directions_N_per_m": 0.5, "outer_atoms_move_out_from_slab_middle_A": [{"Te": 0.11, "Cu": -0.61, "Ga": -0.59, "Se": 0.35}, {"Se": {"least": -0.04, "greatest": 0.3}, "Ga": -0.6}]}, "ground_state": {"method": "r²SCAN", "program": "dft", "energy_above_hull_meV_per_atom": 14, "magnetic_order": "none"}, "notes_on_the_results": {"notes": ["Another cut of this face gives 0.39 J/m², as the mean of its two sides."]}, "run_times": {"this_property": ["The learned potential PET-OMat, first guess at the structure, which DFT may not use (8 atoms): 10 s on 4 vCPUs (AMD EPYC).", "The learned potential PET-OMat, screening and relaxations of candidate slabs, 3 runs (at most 128 atoms): from 47 s (1 face) to 6.5 min (15 faces) on 16 vCPUs, summing to 8.2 min.", "r²SCAN single point, 15 runs (25 k-points, cell with vacuum): from 36 s (24 atoms) to 82 s (40 atoms) on 16 vCPUs (AMD EPYC), summing to 14 min.", "r²SCAN single point, 8 runs: from 23 s (8 atoms, 175 k-points) to 62 s (24 atoms, 9 k-points, cell with vacuum) on 4 vCPUs (AMD EPYC), summing to 6.5 min.", "r²SCAN relaxation in a fixed cell, 10 runs (16 k-points, cell with vacuum): from 38 s (32 atoms, 4 steps) to 2.4 min (40 atoms, 6 steps) on 16 vCPUs (AMD EPYC), summing to 9.6 min.", "r²SCAN single point with band energies, 5 runs (25 k-points, cell with vacuum): from 80 s (32 atoms, bands at 29 k-points) to 2.5 min (40 atoms, bands at 20 k-points) on 16 vCPUs (AMD EPYC), summing to 8.9 min.", "r²SCAN single point with band energies, 2 runs (8 atoms, bands at 1 k-point): 12 s (75 k-points) and 19 s (5×5×5 k-mesh) on 4 vCPUs (AMD EPYC).", "HSE06 single point (8 atoms, 75 k-points): 22 s on 16 vCPUs (AMD EPYC).", "HSE06 single point, 5 runs (24 atoms, 9 k-points, cell with vacuum): 7.2 to 13 min each on 16 vCPUs (AMD EPYC), summing to 49 min.", "Together these used 25 vCPU-hours.", "These runs were for 5 cuts of its faces together."]}}